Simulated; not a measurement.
{"step": "NbF* → Nb* + F*", "face": "NbSi₂(10-12)", "about": "Part of a network of reactions for the thermal atomic layer deposition of NbSi2 on itself. The slab was cut from the crystal at rev-vdW-DF2's lattice (a = 4.810, c = 6.607 Å), and is 7.6 Å thick, with its lowest 52% of atoms held and Si outermost. In rev-vdW-DF2 it had the lowest surface energy, by only 1 to 3%, of 24 endings of 6 low-index faces that aren't polar, each in its smallest cell, at chemical potentials midway between those of the film's equilibria with its two neighbouring solids. In rev-vdW-DF2's tests of this slab with Cl, CO and an adatom, a finer k-mesh than the energies' moved an energy of adsorption by up to 0.006 eV (0.5%), a wider cell (where the site was the same) by 0.01 eV (1.0%), and more held layers by 0.03 eV (2.5%), where the percentages are of those energies' mean size.", "method": "Plane-wave PAW DFT in our DFT code. rev-vdW-DF2 made the structures and vibrations, from starts that learned potentials proposed, and r²SCAN+rVV10, optB88-vdW and RPBE are single points on those structures. optB88-vdW is close kin to rev-vdW-DF2, so their agreement shows little, and RPBE has no dispersion, so it binds large fragments too weakly. A star marks what is adsorbed. Each fragment is alone in its cell on a clean face, where a film that grows is crowded and rough. Energies are electronic, with no zero-point energy unless they say so. The slab is Nb27Si60, with its lowest 45 atoms held, in a cell of 1.53 nm² by 22.5 Å, with a dipole correction. Its k-mesh is 2×2 shifted for structures and 3×3 shifted for energies, which are extrapolated from a Gaussian smearing of 0.2 eV. Each energy had a search for lower electronic states. rev-vdW-DF2's also tested for a magnet, and the other methods have spin only where it found one. Wavenumbers are with the slab held still, so by the reduced mass the stretch of a bond to one of its atoms is too low, by up to about half where that atom is much the lighter. Reactants and products are each at their lowest found, and apart, from runs that aren't among those timed here. Atoms count as bonded within 1.22 times the sum of their covalent radii plus 0.1 Å, and hollows of different stacking aren't told apart.", "search": "The learned potential PET-MAD began 18 scans and 40 guesses with the bonds half made, and refined the lowest, which it also tried at 24 other places. Another learned potential climbed from 32 copies of the lowest tops. DFT tried 3 of the lowest paths, and a lower one may exist. Moves between sites and conformers are taken to be faster than the step. One calculator jumped between all these structures, which is the likely cause of any warning on its trajectory's energy.", "known_errors": ["Against 15 barriers of small molecules on Ru, Rh, Ir and NiAl, derived from measurements (three are those of functionals that match molecular beams, one of them RPBE), the mean absolute error was 0.41 eV (46% of the mean size) in rev-vdW-DF2, 0.50 (55%) in r²SCAN+rVV10, 0.35 (39%) in optB88-vdW and 0.16 (18%) in RPBE. On average rev-vdW-DF2 put the 7 from the gas 0.56 eV (77%) too low, the 5 splittings on the surface 0.29 eV (31%) too low and the 3 recombinations 0.28 eV (22%) too high. In rev-vdW-DF2, 29 differences between them of over 0.2 eV (0.87 on average) were 58% off, and 86% had the right sign. So rev-vdW-DF2 missed our pass mark (0.2 eV and 25%, with differences under 50% off and 85% right in sign). RPBE met it. Trends between faces are barely tested. No measured case had a halogen, a precursor or a large ligand, or was on Mo or a silicide.", "In all 26 whole reactions that were checked against tabulated enthalpies (of metal halides, carbonyls and RuO₄), all four methods put the way from the gaseous precursor to the film too far uphill, by a mean 1.6 to 1.9 eV a molecule (47% to 57% of the mean size). Their spread doesn't show this error, and how it's shared among the steps is unknown.", "A random 162 steps were searched again on PET-MAD alone, about three times as hard and from another seed. In rev-vdW-DF2 its top was over 0.1 eV lower (about 14% of a typical barrier) in 24, and that much higher in 11. Only 10 of the lower ones were converged saddles that lead to the products, and those were at most 0.5 eV lower.", "As a test of the program alone, VASP made r²SCAN+rVV10 single points on the same structures for 1099 steps of smaller fragments without spin. Its barriers differed from our DFT code's by a mean 0.004 eV (0.6% of their mean size), and by at most 0.03."], "outcome": "The top is a saddle that was converged on DFT's forces, with a negative curvature along its mode. DFT relaxations from its two sides gave the structures before and after it. Those could stop at 0.05 eV/Å, so either may be a shelf and no true minimum.", "top_above_the_reactants_eV": {"rev-vdW-DF2": 0.83, "r²SCAN+rVV10": 0.85, "optB88-vdW": 0.82, "RPBE": 0.89, "range": "0.07 eV, 8% of their mean size (0.03 eV without RPBE)"}, "reaction_energy_eV": {"rev-vdW-DF2": 0.86, "r²SCAN+rVV10": 0.6, "optB88-vdW": 0.85, "RPBE": 1.08, "range": "0.48 eV, 57% of their mean size (0.26 eV without RPBE)", "signs": "agree"}, "rates": {"about": "By transition-state theory, at kT/h over the highest in free energy of the top and the two sides, with no tunnelling, diffusion or count of equivalent paths. Where two fragments meet, a constant is per site, and is to be multiplied by both coverages. The adsorbate's atoms vibrate harmonically on a rigid slab, with imaginary modes and those under 50 cm⁻¹ raised to that, which understates the entropy of what is loosely bound.", "°C": [200, 300, 400], "forward": {"rev-vdW-DF2_zero_point_change_to_the_top_eV": -0.01, "rev-vdW-DF2_prefactor_over_the_top_at_300_°C_per_s": "1.3e+12", "log10_rate_constant_per_s": {"rev-vdW-DF2": [3.1, 4.8, 6.0], "r²SCAN+rVV10": [3.2, 4.7, 5.8], "optB88-vdW": [3.2, 4.8, 6.0], "RPBE": [0.8, 2.9, 4.4], "range": [2.4, 1.9, 1.6], "range_without_RPBE": [0.1, 0.1, 0.2]}}, "backward": {"rev-vdW-DF2_zero_point_change_to_the_top_eV": -0.01, "rev-vdW-DF2_prefactor_over_the_top_at_300_°C_per_s": "6.1e+12", "log10_rate_constant_per_s": {"rev-vdW-DF2": [13.0, 13.1, 13.1], "r²SCAN+rVV10": [10.3, 10.8, 11.1], "optB88-vdW": [13.0, 13.1, 13.1], "RPBE": [13.0, 13.1, 13.1], "range": [2.7, 2.3, 2.0], "range_without_RPBE": [2.7, 2.3, 2.0]}}}, "in_rev-vdW-DF2": {"apart": {"NbF*": "Nb to 2 Nb and 5 Si", "Nb*": "Nb to 3 Nb and 6 Si", "F*": "F to 1 Nb and 1 Si"}, "along_the_path": {"before": {"eV_against_the_top_on_the_structures_mesh": -0.01, "parting_Nb1–F2_Å": 2.38, "bonded": "Nb to 2 Nb and 5 Si; F to 1 Si"}, "top": {"eV_against_the_top_on_the_structures_mesh": 0.0, "parting_Nb1–F2_Å": 2.82, "bonded": "Nb to 2 Nb and 5 Si; F to 1 Si"}, "after": {"eV_against_the_top_on_the_structures_mesh": 0.0, "parting_Nb1–F2_Å": 3.1, "bonded": "Nb to 2 Nb and 5 Si; F to 1 Si"}}, "at_the_top": {"bonds_to_the_slab_Å": {"Nb1–Si(s)": [2.47, 2.51, 2.6, 2.69, 2.79], "Nb1–Nb(s)": [2.98, 3.21], "F2–Si(s)": [1.69]}, "bader_charge_e": -0.19, "bader_charges_e": {"Nb1": 0.68, "F2": -0.87}, "work_function_eV": {"clean": 4.98, "with_it": 4.75}, "d_band_centre_of_the_bonded_atoms_when_clean_eV": 0.64, "largest_move_of_a_slab_atom_Å": 0.38, "wavenumbers_cm-1": "32 118 138 188 218 521", "structure_Å": "Nb1 0.00 0.00 0.81; F2 2.60 0.50 1.78; Si(s) -0.28 -0.01 -1.65; Nb(s) -2.67 -0.93 -0.70; Nb(s) 0.53 2.49 -0.73; Si(s) 1.60 -1.41 -0.69; Si(s) -0.79 -2.56 0.02; Si(s) 2.45 0.89 0.15; Si(s) -1.91 1.47 0.12"}}, "notes": ["In rev-vdW-DF2, optB88-vdW, RPBE the top lies below the reactants or the products, so the barrier is only the rise to the higher of those."], "doubts": ["Some of these results are doubtful; see the notes after them."], "notes_on_the_results": {"doubts": ["Nb* moves an atom of the slab by 0.81 Å, so it doesn't simply lie on the face as that was cut.", "On a rigid slab the saddle has no imaginary mode, so its lowest one is left out of the rates."]}, "run_times": ["a search for a fragment's poses with the learned potential PET-MAD (89 atoms): 151 s on 16 vCPUs (AMD EPYC).", "a search for a step's saddles with the learned potential PET-MAD (89 atoms): 588 s on 16 vCPUs (AMD EPYC).", "rev-vdW-DF2 search for a saddle and its ends in our DFT code, with the learned potential PET-MAD choosing the steps, 2 runs (89 atoms): 286 to 683 s each on 16 vCPUs (AMD EPYC).", "rev-vdW-DF2 relaxation of a slab in our DFT code (87 atoms): 33 s on 16 vCPUs (AMD EPYC).", "rev-vdW-DF2 single point on a slab in our DFT code, with a search for lower electronic states, 3 runs (87 to 89 atoms): 16 to 240 s each on 16 vCPUs (AMD EPYC).", "r²SCAN+rVV10 single point on a slab in our DFT code, with a search for lower electronic states, 2 runs (87 to 89 atoms): 104 to 126 s each on 16 vCPUs (AMD EPYC).", "optB88-vdW single point on a slab in our DFT code, with a search for lower electronic states, 2 runs (87 to 89 atoms): 36 to 42 s each on 16 vCPUs (AMD EPYC).", "RPBE single point on a slab in our DFT code, with a search for lower electronic states, 2 runs (87 to 89 atoms): 29 to 31 s each on 16 vCPUs (AMD EPYC).", "searches for saddles and their ends with a learned potential, and not DFT (89 atoms): 18 s on one shared H100.", "rev-vdW-DF2 force constants of an adsorbate by finite differences in our DFT code (89 atoms): 137 s on 16 vCPUs (AMD EPYC)."]}